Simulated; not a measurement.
{"formula": "HfZrCu2", "space_group": "P4/mmm", "property": "magnetic moments under pressure", "method": {"name": "r²SCAN, from cells of slightly less and more volume with the shape and atoms relaxed, at 0 K", "program": "dft", "known_error": "In our tests of r²SCAN on three strongly magnetic metals, the net moment's fall with pressure was within 12% of the measured one in two of them, but three times too small in YFe₂, and in 29 crystals whose d ln m/d ln V was 1 or more, another meta-GGA found no magnetic order in half, and typically differed by a factor of two in the rest."}, "notes": ["The values leave out spin–orbit coupling.", "The remaining notes are on the crystal's structure and ground state.", "r²SCAN can give a metal moments that are too large, or that the real one lacks, and can choose the wrong order."], "structure": {"cell": {"a": 3.235, "c": 6.528}, "sites": [["Hf", "1a", 0, 0, 0], ["Zr", "1b", 0, 0, 0.5], ["Cu", "2h", 0.5, 0.5, 0.2305]], "relaxed_in": "r²SCAN", "starting_structure": "a calculated one from the Alexandria database"}, "values": {"log_moment_slope_with_log_volume": 0.15, "hydrostatic_bulk_modulus_GPa": 129}, "ground_state": {"method": "r²SCAN", "program": "dft", "energy_above_hull_meV_per_atom": 54, "magnetic_order": "ferromagnetic"}, "notes_on_the_results": {"notes": ["With 2% less and more volume (steps of 0.02 in ln V), and the shape and atoms relaxed, in the same magnetic order, the pressure changes by +2.69 and −2.47 GPa, which is a bulk modulus of 129 GPa. Each 1% of volume changes a by 0.34% and c by 0.32%.", "The integral of the spin density's size, which is 0.37 μB per atom, changes by −0.41% when squeezed and by +0.20% when stretched, so d ln m/d ln V is 0.15. The net moment changes by −0.005 and +0.002 μB per formula unit."]}, "run_times": {"this_property": ["r²SCAN relaxation in a fixed cell, 5 runs (4 atoms, 3,072 k-points, spin-polarised): from 15 s (1 step) to 27 s (3 steps) on 16 vCPUs, summing to 1.8 min."]}}